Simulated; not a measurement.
{"formula": "LaMgSi", "space_group": "C2/m", "property": "electric field gradients and quadrupole couplings", "method": {"name": "r²SCAN", "program": "dft", "known_error": "In our tests on 74 crystals, 83 quadrupole couplings of various elements lay typically 10% from the measured ones, and within 25% four times in five, though small ones can be far off."}, "notes": ["The gradients are for atoms at rest. Vzz is the tensor's principal value of largest size. A coupling is the size of eQVzz/h, for the isotope's tabulated quadrupole moment Q (Stone, IAEA, INDC(NDS)-0833, 2021)."], "caution": "Some of these results are doubtful; see the notes after them.", "structure": {"cell": {"a": 11.237, "b": 4.394, "c": 7.509, "beta": 126.64}, "sites": [["La", "4i", 0.071, 0, 0.3246], ["Mg", "4i", 0.3136, 0, 0.9171], ["Si", "4i", 0.3571, 0, 0.3245]], "relaxed_in": "r²SCAN", "starting_structure": "a calculated one from the Alexandria database"}, "values": {"sites": {"La": {"Vzz_1e21_V_per_m2": 5.11, "asymmetry": 0.51, "Vzz_axis": "at 51° to its shortest bond (to Si)", "isotope": "139La", "quadrupole_coupling_size_MHz": 25.4, "highest_NQR_line_MHz": 5.3}, "Mg": {"Vzz_1e21_V_per_m2": -0.44, "asymmetry": 0.65, "isotope": "25Mg", "quadrupole_coupling_size_MHz": 2.09, "highest_NQR_line_MHz": 0.588}, "Si": {"Vzz_1e21_V_per_m2": 4.65, "asymmetry": 0.09}}}, "ground_state": {"method": "r²SCAN", "program": "dft", "energy_above_hull_meV_per_atom": 66, "magnetic_order": "none"}, "notes_on_the_results": {"notes": ["At Mg and Si, a coarser mesh of k-points may change the gradient by up to a quarter, or by 0.04 × 10²¹ V/m² where it is small.", "The remaining notes are on the crystal's structure and ground state.", "Another structure of this formula, one from Alexandria in space group I4/mmm, lies 42 meV per atom below the crystal."]}, "run_times": {"this_property": ["r²SCAN single point with electric field gradients, 2 runs (6 atoms): 14 s (1,323 k-points) and 24 s (2,673 k-points) on 16 vCPUs (Intel Xeon)."]}}